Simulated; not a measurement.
{"step": "CH2C(O)CCHC* + O* → CHC(O)CCHC* + OH*", "face": "Ir(100)", "about": "Part of a network of reactions for the thermal atomic layer deposition of Ir on itself. The slab was cut from the crystal at rev-vdW-DF2's lattice (a = 3.859 Å), and is 7.7 Å thick, with its lowest 60% of atoms held. In rev-vdW-DF2 its surface energy is 22% above that of the lowest face that was tried, (111). In rev-vdW-DF2's tests of this slab with Cl, CO and an adatom, a finer k-mesh than the energies' moved an energy of adsorption by up to 0.009 eV (0.5%), a wider cell (where the site was the same) by 0.02 eV (0.9%), and more held layers by 0.06 eV (3.3%), where the percentages are of those energies' mean size. This face is as it was cut. A real clean Ir(100) takes on a denser, nearly hexagonal top layer, which many adsorbates undo, and which wasn't calculated.", "method": "Plane-wave PAW DFT in our DFT code. rev-vdW-DF2 made the structures and vibrations, from starts that learned potentials proposed, and r²SCAN+rVV10, optB88-vdW and RPBE are single points on those structures. optB88-vdW is close kin to rev-vdW-DF2, so their agreement shows little, and RPBE has no dispersion, so it binds large fragments too weakly. A star marks what is adsorbed. Each fragment is alone in its cell on a clean face, where a film that grows is crowded and rough. Energies are electronic, with no zero-point energy unless they say so. The slab is Ir80, with its lowest 48 atoms held, in a cell of 1.19 nm² by 25 Å, with a dipole correction. Its k-mesh is 2×2 shifted for structures and 3×3 shifted for energies, which are extrapolated from a Gaussian smearing of 0.2 eV. Each energy had a search for lower electronic states. rev-vdW-DF2's also tested for a magnet, and the other methods have spin only where it found one. Wavenumbers are with the slab held still, so by the reduced mass the stretch of a bond to one of its atoms is too low, by up to about half where that atom is much the lighter. Reactants and products are each at their lowest found, and apart, from runs that aren't among those timed here. Atoms count as bonded within 1.22 times the sum of their covalent radii plus 0.1 Å, and hollows of different stacking aren't told apart.", "search": "The learned potential PET-MAD began 18 scans and 40 guesses with the bonds half made, and refined the lowest, which it also tried at 24 other places. Another learned potential climbed from 32 copies of the lowest tops. DFT tried 3 of the lowest paths, and a lower one may exist. Moves between sites and conformers are taken to be faster than the step. One calculator jumped between all these structures, which is the likely cause of any warning on its trajectory's energy.", "known_errors": ["Against 15 barriers of small molecules on Ru, Rh, Ir and NiAl, derived from measurements (three are those of functionals that match molecular beams, one of them RPBE), the mean absolute error was 0.41 eV (46% of the mean size) in rev-vdW-DF2, 0.50 (55%) in r²SCAN+rVV10, 0.35 (39%) in optB88-vdW and 0.16 (18%) in RPBE. On average rev-vdW-DF2 put the 7 from the gas 0.56 eV (77%) too low, the 5 splittings on the surface 0.29 eV (31%) too low and the 3 recombinations 0.28 eV (22%) too high. In rev-vdW-DF2, 29 differences between them of over 0.2 eV (0.87 on average) were 58% off, and 86% had the right sign. So rev-vdW-DF2 missed our pass mark (0.2 eV and 25%, with differences under 50% off and 85% right in sign). RPBE met it. Trends between faces are barely tested. No measured case had a halogen, a precursor or a large ligand, or was on Mo or a silicide.", "A random 162 steps were searched again on PET-MAD alone, about three times as hard and from another seed. In rev-vdW-DF2 its top was over 0.1 eV lower (about 14% of a typical barrier) in 24, and that much higher in 11. Only 10 of the lower ones were converged saddles that lead to the products, and those were at most 0.5 eV lower.", "As a test of the program alone, VASP made r²SCAN+rVV10 single points on the same structures for 1099 steps of smaller fragments without spin. Its barriers differed from our DFT code's by a mean 0.004 eV (0.6% of their mean size), and by at most 0.03."], "outcome": "The top is a saddle that was converged on DFT's forces, with a negative curvature along its mode. DFT relaxations from its two sides gave the structures before and after it. Those could stop at 0.05 eV/Å, so either may be a shelf and no true minimum.", "top_above_the_reactants_eV": {"rev-vdW-DF2": 1.12, "r²SCAN+rVV10": 1.25, "optB88-vdW": 1.11, "RPBE": 0.96, "range": "0.29 eV, 26% of their mean size (0.14 eV without RPBE)"}, "reaction_energy_eV": {"rev-vdW-DF2": -0.41, "r²SCAN+rVV10": -0.45, "optB88-vdW": -0.41, "RPBE": -0.57, "range": "0.16 eV, 35% of their mean size (0.04 eV without RPBE)", "signs": "agree"}, "rates": {"about": "By transition-state theory, at kT/h over the highest in free energy of the top and the two sides, with no tunnelling, diffusion or count of equivalent paths. Where two fragments meet, a constant is per site, and is to be multiplied by both coverages. The adsorbate's atoms vibrate harmonically on a rigid slab, with imaginary modes and those under 50 cm⁻¹ raised to that, which understates the entropy of what is loosely bound.", "°C": [200, 300, 400], "forward": {"rev-vdW-DF2_zero_point_change_to_the_top_eV": -0.15, "rev-vdW-DF2_prefactor_over_the_top_at_300_°C_per_s": "1.8e+13", "log10_rate_constant_per_s": {"rev-vdW-DF2": [2.9, 4.8, 6.1], "r²SCAN+rVV10": [1.5, 3.6, 5.1], "optB88-vdW": [3.0, 4.9, 6.2], "RPBE": [4.5, 6.1, 7.2], "range": [3.0, 2.5, 2.1], "range_without_RPBE": [1.5, 1.3, 1.1]}}, "backward": {"rev-vdW-DF2_zero_point_change_to_the_top_eV": -0.16, "rev-vdW-DF2_prefactor_over_the_top_at_300_°C_per_s": "5.3e+12", "log10_rate_constant_per_s": {"rev-vdW-DF2": [-1.9, 0.7, 2.5], "r²SCAN+rVV10": [-3.7, -0.8, 1.2], "optB88-vdW": [-1.8, 0.7, 2.6], "RPBE": [-2.0, 0.6, 2.5], "range": [1.9, 1.5, 1.4], "range_without_RPBE": [1.9, 1.5, 1.4]}}}, "in_rev-vdW-DF2": {"apart": {"CH2C(O)CCHC*": "C to 2 Ir (×2); C to 1 Ir (×3); O to 1 Ir", "O*": "O to 2 Ir", "CHC(O)CCHC*": "C to 2 Ir (×3); C to 1 Ir", "OH*": "O to 2 Ir"}, "along_the_path": {"before": {"eV_against_the_top_on_the_structures_mesh": -0.79, "parting_C6–H8_Å": 1.1, "forming_H8–O10_Å": 2.37, "bonded": "C to 2 Ir (×2); C to 1 Ir (×2); O to 2 Ir"}, "top": {"eV_against_the_top_on_the_structures_mesh": 0.0, "parting_C6–H8_Å": 1.41, "forming_H8–O10_Å": 1.24, "bonded": "C to 2 Ir (×2); C to 1 Ir (×2); O to 2 Ir"}, "after": {"eV_against_the_top_on_the_structures_mesh": -1.5, "parting_C6–H8_Å": 3.57, "forming_H8–O10_Å": 0.98, "bonded": "C to 2 Ir (×3); C to 1 Ir; O to 2 Ir"}}, "at_the_top": {"bonds_to_the_slab_Å": {"C1–Ir(s)": [1.93, 1.96], "C2–Ir(s)": [2.33], "C4–Ir(s)": [2.02, 2.2], "C6–Ir(s)": [2.01], "O10–Ir(s)": [2.02, 2.04]}, "own_bonds_Å": {"C1–C2": 1.44, "C2–C4": 1.42, "C4–C5": 1.51, "C5–C6": 1.48, "C5–O9": 1.22, "H8–O10": 1.24}, "bader_charge_e": -1.23, "bader_charges_e": {"C1": -0.3, "C2": -0.05, "C4": -0.24, "C5": 0.97, "C6": -0.32, "O9": -1.04, "O10": -0.83}, "work_function_eV": {"clean": 5.81, "with_it": 5.93}, "d_band_centre_of_the_bonded_atoms_when_clean_eV": -2.02, "largest_move_of_a_slab_atom_Å": 0.19, "wavenumbers_cm-1": "1518i 73 138 207 256 301 336 352 368 430 448 486 520 577 613 656 700 806 821 909 1062 1107 1116 1150 1197 1259 1324 1624 2983 3052", "structure_Å": "C1 0.00 0.00 1.31; C2 0.34 1.18 2.05; H3 0.96 1.15 2.96; C4 -0.36 2.35 1.64; C5 -0.62 3.54 2.55; C6 -1.62 4.48 2.01; H7 -1.84 5.33 2.69; H8 -2.86 3.83 1.89; O9 -0.09 3.63 3.65; O10 -4.02 3.56 1.53; Ir(s) -1.45 -0.57 0.13; Ir(s) 1.33 -0.65 0.07; Ir(s) 1.28 2.20 0.18; Ir(s) -1.49 2.16 -0.02; Ir(s) -1.47 4.90 0.05; Ir(s) -4.18 2.12 0.09; Ir(s) -4.24 4.94 0.07"}}, "run_times": ["a search for a fragment's poses with the learned potential PET-MAD (89 atoms): 852 s on 16 vCPUs (AMD EPYC).", "a search for a step's saddles with the learned potential PET-MAD (90 atoms): 605 s on 16 vCPUs (Intel Xeon).", "rev-vdW-DF2 search for a saddle and its ends in our DFT code, with the learned potential PET-MAD choosing the steps, 2 runs (90 atoms): 742 to 1,022 s each on 16 vCPUs (AMD EPYC).", "rev-vdW-DF2 relaxation of a slab in our DFT code (80 atoms): 58 s on 16 vCPUs (Intel Xeon).", "rev-vdW-DF2 single point on a slab in our DFT code, with a search for lower electronic states, 3 runs (80 to 90 atoms): 29 to 641 s each on 16 vCPUs (AMD EPYC).", "r²SCAN+rVV10 single point on a slab in our DFT code, with a search for lower electronic states, 2 runs (80 to 90 atoms): 193 to 238 s each on 16 vCPUs (AMD EPYC).", "optB88-vdW single point on a slab in our DFT code, with a search for lower electronic states, 2 runs (80 to 90 atoms): 49 to 162 s each on 16 vCPUs (AMD EPYC, Intel Xeon).", "RPBE single point on a slab in our DFT code, with a search for lower electronic states, 2 runs (80 to 90 atoms): 56 to 131 s each on 16 vCPUs (AMD EPYC, Intel Xeon).", "searches for saddles and their ends with a learned potential, and not DFT (90 atoms): 17 s on one shared H100.", "rev-vdW-DF2 force constants of an adsorbate by finite differences in our DFT code, 2 runs (90 atoms): 685 to 770 s each on 16 vCPUs (AMD EPYC)."]}